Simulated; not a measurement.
{"subject": "Diffusion of one Na adatom on TiN(111), with a full layer of NH in the places of the next N", "series": ["Adatoms on TiN(111), with a full layer of NH in the places of the next N, in which the adatom changes"], "substrate": "The cell has Ti₄₈H₁₂N₄₈O₁₂ and one adatom, in 10.35 × 10.35 Å at 120°, and is 25.9 Å high. The slab was cut from the bulk crystal, with 7 atomic layers, of which 4 are Ti. The lowest 3 are held at the bulk's places. A held layer of O covers its back. Its lattice constants are r²SCAN+rVV10's. The full, ordered layer is an idealised ending. The clean slab was relaxed in each semilocal method, also from one random shake, which found nothing lower by over 0.02 eV.", "method": {"r²SCAN+rVV10": "Plane-wave PAW in the DFT code, with a cutoff of 570 eV (the middle of a smooth one), 3 × 3 k-points centred on Γ, Gaussian smearing of 0.15 eV extrapolated to zero, and a dipole correction. Sites and saddles were run without spin, unless a test of each found a lower magnetic state. Each site and saddle is converged to 0.03 eV/Å on DFT's own forces, and each saddle's DFT curvature along its path is negative or nearly zero, unless a doubt says otherwise. Forces had an SCF tolerance of 1e-6 eV an atom, which is looser than the default. Each energy had the default, and the program's search for lower electronic states.", "rev-vdW-DF2": "Converged in the same way in the same cell, with a cutoff of 510 eV. Its points began at r²SCAN+rVV10's, and it had no search of its own for other sites or paths.", "RPBE": "Converged in the same way in the same cell, with a cutoff of 510 eV. Its points began at r²SCAN+rVV10's, and it had no search of its own for other sites or paths.", "search": "The learned potential PET-MAD-S v1.6.0, corrected to this case's 11 r²SCAN+rVV10 points, proposed the structures. From 6 unlike places it found 3 sites and traced 2 paths between sites. Exchange with the surface's atoms isn't covered. Every energy here is DFT's, but which sites a saddle joins, and the stability of each point in other directions, rest on that corrected potential. Two uncorrected potentials also relaxed starts on and between the surface's caps, and gave no new low site.", "left_out": "The energies have no zero-point or thermal part, and no spin–orbit coupling. The cell is neutral, and the surface has no defects but those named."}, "known_errors": ["Against 87 measured barriers on flat faces, mostly of metals, r²SCAN+rVV10's median error is 26% (0.08 eV), more often too high than too low, which misses our mark of 20%. Between cases that share an adatom or a substrate and differ by over 0.1 eV, it has the right order in 169 of 186 pairs, with a mean error of 47% of the mean difference. The measurements have errors too, and those of different laboratories sometimes differ severalfold. Only 9 of them aren't on metals (Ge(001), Si(001), TiO2(110), graphene), and there the median error is 31% (0.09 eV), or 26% in PBEsol.", "Against 26 measured adsorption energies of metal atoms, nearly all on metals, r²SCAN+rVV10's median error is 26% (0.53 eV; always guessing the measured median gives 15%), and it binds too strongly in 21. That misses our mark of 10%.", "A harder search from other starts, begun on another potential, was made for 19 random cases of this sort (4 slower ones, on the less symmetric faces above all, had not ended, and may do worse). It changed 1 of 18 barriers by over 0.03 eV (+0.12 eV), and 3 more had a value in only one of the searches. Rearranged structures are only met by chance, and it met one over 0.1 eV below the usual search's lowest in 4 of those cases. In one its lowest site was 0.1 eV (3%) lower.", "Thicker or wider slabs of this sort weren't tried with an adatom."], "meanings": "An adsorption energy is from the clean slab and the free atom, and is negative where the atom binds. A barrier for hopping is the highest saddle on the lowest route that was found from the adatom's lowest site to a copy of it, less that site's energy. A structure counts as rearranged, and not as a site, if an atom of the slab has left its place, or if the adatom lies over 2 Å below where it would touch the slab from above (by covalent radii). Hydrogen isn't counted in that height, and at a site the hydrogens may have turned, and one may have left its atom, by up to 4.2 Å.", "doubts": ["Some of these results are doubtful; see the notes after them."], "energies_eV": {"barrier for hopping, in the easiest direction": {"r²SCAN+rVV10": 0.32, "rev-vdW-DF2": 0.272, "RPBE": 0.249}, "adsorption energy": {"r²SCAN+rVV10": -1.234, "rev-vdW-DF2": -1.169, "RPBE": -0.792}, "adsorption energy in a structure with a surface bond to H opened": {"r²SCAN+rVV10": -1.002, "rev-vdW-DF2": -0.829, "RPBE": -0.667}}, "agreement_between_methods": ["The barrier for hopping spans 0.071 eV among these 3 methods, or 25% of their mean size.", "The adsorption energy spans 0.442 eV among these 3 methods, or 42% of their mean size.", "The adsorption energy in a structure with a surface bond to H opened spans 0.335 eV among these 3 methods, or 40% of their mean size.", "They agree on the sign of each energy that more than one of them gives."], "rates_per_second": {"about": "At 25, 100, 250 and 400 °C, for crossing one copy of that saddle from the site that its barrier counts from, by transition-state theory with no tunnelling or recrossing. Every method takes r²SCAN+rVV10's prefactors, which treat the adatom alone, on a held slab, as a quantum harmonic oscillator. The prefactors haven't been checked against measurements, and an error of 0.1 eV in a barrier changes a rate 49-fold at 25 °C and 5.6-fold at 400 °C.", "hopping, in the easiest direction": {"prefactor": "5.9e12, 5.8e12, 5.8e12, 5.8e12 (from vibrations of 5.9, 5.9 and 7.5 THz at the site, and 6.4 and 7.1 THz across the saddle)", "r²SCAN+rVV10": "2.3e7, 2.8e8, 4.8e9, 2.3e10", "rev-vdW-DF2": "1.5e8, 1.2e9, 1.4e10, 5.3e10", "RPBE": "3.7e8, 2.5e9, 2.3e10, 7.9e10", "fastest_over_slowest": "16, 9.1, 4.8, 3.4"}}, "routes_in_r²SCAN+rVV10": {"barrier for hopping, in the easiest direction": "Routes of this height span the whole plane. On the corrected potential one of them has 2 moves, of 1.7 and 1.7 Å, and advances by (-2.6, -1.5) Å."}, "sites_and_saddles_in_r²SCAN+rVV10": {"lowest site": {"nearest_neighbours_A": "3 N at 2.31, 3 H at 2.36, 3 Ti at 3.14", "height_over_the_clean_slab's_outermost_atom_A": 0.54, "most_displaced_atom_of_the_slab": "H, by 0.55 Å", "adatom's_Bader_charge_e": 0.86, "adatom's_Hirshfeld_moment_muB": 0.0, "change_in_the_work_function_eV": -0.97, "atoms_around_the_adatom_A": "Na 0.00 0.00 0.00; N 0.87 -1.51 -1.51; N 0.87 1.51 -1.51; N -1.74 0.00 -1.51; H 1.13 -1.96 -0.64; H 1.13 1.96 -0.64; H -2.27 0.00 -0.64; Ti 1.74 0.00 -2.61; Ti -0.87 1.51 -2.61; Ti -0.87 -1.51 -2.61; H 3.53 0.00 -0.53; H -1.76 -3.06 -0.53; H -1.77 3.06 -0.53; N 3.46 0.00 -1.54; N -1.73 2.99 -1.54; N -1.73 -2.99 -1.54; N 0.00 0.00 -3.82"}, "saddle of the hop": {"energy_over_the_lowest_site_eV": 0.32, "nearest_neighbours_A": "2 H at 2.28, 2 N at 2.29, 1 H at 2.72, 1 Ti at 2.86", "height_over_the_clean_slab's_outermost_atom_A": 0.72, "most_displaced_atom_of_the_slab": "H, by 0.62 Å", "adatom's_Bader_charge_e": 0.83, "adatom's_Hirshfeld_moment_muB": 0.0, "change_in_the_work_function_eV": -0.87, "adatom's_rough_share_of_the_motion_along_the_path": 0.85, "atoms_around_the_adatom_A": "Na 0.00 0.00 0.00; H -0.26 -2.10 -0.85; H -0.25 2.10 -0.85; N -0.24 -1.52 -1.69; N -0.24 1.52 -1.69; H 2.63 0.00 -0.71; Ti 0.64 0.00 -2.79; N 2.35 0.00 -1.69; H -2.98 0.00 -0.71; N -2.83 0.00 -1.72; Ti -1.97 -1.49 -2.80; Ti -1.96 1.49 -2.80; H 2.37 -3.02 -0.72; H 2.36 3.02 -0.72; N -1.09 0.00 -4.01; N 2.35 -3.00 -1.74; N 2.35 3.00 -1.74; Ti 0.65 -3.01 -2.85; Ti 0.65 3.01 -2.85"}, "other site 1": {"energy_over_the_lowest_site_eV": 0.261, "nearest_neighbours_A": "3 H at 2.35, 3 N at 2.39, 1 Ti at 2.74", "height_over_the_clean_slab's_outermost_atom_A": 0.67, "most_displaced_atom_of_the_slab": "H, by 0.51 Å", "adatom's_Bader_charge_e": 0.84, "adatom's_Hirshfeld_moment_muB": 0.0, "change_in_the_work_function_eV": -0.9, "atoms_around_the_adatom_A": "Na 0.00 0.00 0.00; H 2.23 0.00 -0.74; H -1.12 -1.93 -0.74; H -1.12 1.93 -0.74; N 1.74 0.00 -1.64; N -0.87 -1.51 -1.64; N -0.87 1.51 -1.64; Ti 0.00 0.00 -2.74; H 1.75 3.03 -0.67; H 1.75 -3.03 -0.67; H -3.50 0.00 -0.67; N 1.73 -3.00 -1.69; N 1.73 3.00 -1.69; N -3.46 0.00 -1.69; Ti 2.59 -1.51 -2.77; Ti 0.01 -2.99 -2.77; Ti 2.59 1.51 -2.77; Ti 0.01 2.99 -2.77; Ti -2.60 1.49 -2.77; Ti -2.60 -1.49 -2.77"}, "structure with a surface bond to H opened": {"found": "Apart from the search, by a relaxation that began with the atom inside such a bond. Here one N–H bond has gone from 1.01 to 4.75 Å, with that H 2.65 Å from the adatom, and one N–H bond has gone from 1.01 to 2.34 Å, with that H 2.40 Å from the adatom. Any other method relaxed this structure.", "nearest_neighbours_A": "1 N at 2.30, 1 N at 2.32, 1 H at 2.40, 1 N at 2.43, 1 H at 2.47, 1 H at 2.65, 1 Ti at 3.00, 1 Ti at 3.15, 1 Ti at 3.17", "height_over_the_clean_slab's_outermost_atom_A": 0.57, "most_displaced_atom_of_the_slab": "H, by 4.17 Å, with its neighbours 1 H at 0.76, 1 Na at 2.65 Å", "adatom's_Hirshfeld_moment_muB": 0.0, "atoms_around_the_adatom_A": "Na 0.00 0.00 0.00; N -1.62 -0.14 -1.62; N 0.96 1.35 -1.62; H 1.65 1.65 0.60; N 0.96 -1.64 -1.52; H 1.22 -2.05 -0.63; H 1.69 1.53 1.34; Ti -0.75 1.33 -2.58; Ti -0.78 -1.61 -2.60; Ti 1.81 -0.11 -2.60; H -1.67 2.93 -0.57; N -1.63 2.86 -1.59; H -1.66 -3.21 -0.57; H 3.63 -0.16 -0.56; N -1.62 -3.15 -1.58; N 0.11 -0.16 -3.88; N 3.56 -0.15 -1.57; Ti -3.28 -0.14 -2.56; Ti 1.79 2.79 -2.57"}}, "clean_surface": {"work_function_eV": {"r²SCAN+rVV10": 2.51, "rev-vdW-DF2": 2.86, "RPBE": 2.53}, "top_layer's_d_band_centre_from_the_Fermi_level_eV": {"r²SCAN+rVV10": {"Ti": 1.07}}}, "free_atom": {"moment_muB": {"r²SCAN+rVV10": 1.0, "rev-vdW-DF2": 1.0, "RPBE": 1.0}}, "notes_on_the_results": {"doubts": ["The search's lowest site opens no bond of the surface's caps. A separate start, with the atom inside one of the surface's bonds to H, ended with 2 such bonds open and H₂ formed, 0.23 eV higher in r²SCAN+rVV10. That is only a local minimum, and other such structures, which can be far lower, weren't sought."]}, "run_times": ["r²SCAN+rVV10 relaxation of a clean slab (120 atoms): 717 s on 16 vCPUs (AMD EPYC).", "search for sites and paths on the learned potential PET-MAD-S v1.6.0 (121 atoms): 182 s on 8 vCPUs (Intel Xeon).", "r²SCAN+rVV10 single points that steer the search in the DFT code (121 atoms): 24 s on one H100.", "search for sites and paths on the learned potential PET-MAD-S v1.6.0, corrected to the DFT points so far, 2 runs (121 atoms): 141 to 170 s each on 8 vCPUs (AMD EPYC, Intel Xeon).", "r²SCAN+rVV10 points that settle a minimum, and its search for lower states, in the DFT code, 4 runs (121 atoms): 45 to 71 s each on one H100.", "r²SCAN+rVV10 points that settle a saddle, and its search for lower states, in the DFT code (121 atoms): 65 s on one H100.", "search for sites between the caps, on the learned potential PET-MAD-S v1.6.0 (121 atoms): 58 s on 16 vCPUs (AMD EPYC).", "search for sites between the caps, on the learned potential PET-OMAD-S v1.0.0 (121 atoms): 81 s on 16 vCPUs (AMD EPYC).", "r²SCAN+rVV10 single point of a clean slab, with the search for lower states, in the DFT code (120 atoms): 526 s on 16 vCPUs (AMD EPYC).", "r²SCAN+rVV10 states of a free atom in the DFT code (1 atoms): 80 s on 8 vCPUs (Intel Xeon).", "rev-vdW-DF2 relaxation of a clean slab, 2 runs (120 atoms): 29 to 290 s each on 16 vCPUs (AMD EPYC).", "rev-vdW-DF2 points that settle a minimum, and its search for lower states, in the DFT code, 3 runs (121 atoms): 33 to 37 s each on one H100.", "RPBE relaxation of a clean slab, 2 runs (120 atoms): 26 to 281 s each on 16 vCPUs (AMD EPYC).", "RPBE points that settle a minimum, and its search for lower states, in the DFT code, 3 runs (121 atoms): 34 to 45 s each on one H100.", "r²SCAN+rVV10 single points for the adatom's vibrations in the DFT code, 2 runs (121 atoms): 25 to 31 s each on one H100.", "rev-vdW-DF2 single point of a clean slab, with the search for lower states, in the DFT code (120 atoms): 359 s on 16 vCPUs (AMD EPYC).", "rev-vdW-DF2 states of a free atom in the DFT code (1 atoms): 24 s on 8 vCPUs (AMD EPYC).", "rev-vdW-DF2 points that settle a saddle, and its search for lower states, in the DFT code (121 atoms): 44 s on one H100.", "RPBE single point of a clean slab, with the search for lower states, in the DFT code (120 atoms): 257 s on 16 vCPUs (AMD EPYC).", "RPBE states of a free atom in the DFT code (1 atoms): 34 s on 8 vCPUs (Intel Xeon).", "RPBE points that settle a saddle, and its search for lower states, in the DFT code (121 atoms): 35 s on one H100."]}